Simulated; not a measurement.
{"formula": "Be2SeS", "space_group": "P-4m2", "property": "lattice thermal conductivity", "of": {"temperature_K": 300}, "method": {"name": "the phonons' Boltzmann equation with three-phonon, four-phonon and isotope scattering, and wave-like tunnelling between branches, on forces from r²SCAN", "program": "The DFT code, phono3py 4.13 and FourPhonon 1.3, with our own scripts for the force constants", "known_error": "In our test of r²SCAN near 300 K on 44 crystals that are bonded in three dimensions, it lay typically 13% above single crystals' measured values and 50% above polycrystals', and one in ten was off by a factor of 2."}, "notes": ["Se and S are ordered here on sites with like surroundings, over which a real sample may mix them at random. The conductivity is the ordered model's. Scattering by disorder is left out, so the disordered alloy's may be several times lower, above all where it mixes unlike masses.", "The conductivity is a mean over directions, for the perfect lattice as it is at 0 K, whether or not that survives to this temperature.", "The force constants were fitted to the forces in 128 randomly displaced supercells, with Born charges found by perturbation theory with r²SCAN.", "The strongest bonds set the cubic forces' share, which says little of a loosely held atom.", "The carriers' medians are weighted by the heat that each mode carries, and that of the free path needn't be the product of the other two. These medians follow whichever modes still carry the heat, so more scattering can raise them.", "Branches are counted from the lowest at each wavevector.", "The phonons' mesh has 3,757 wavevectors, and a listed mode's share of the heat is that of all its equivalent wavevectors together. The modes nearest Γ also stand for the longer waves that the mesh misses, so their shares, and those of the lowest frequencies, depend on the mesh.", "The grains' walls are taken to scatter every phonon. The values by axis within one grain have the bulk crystal's tunnelling.", "Wavevectors q are in the reciprocal axes of the conventional cell.", "The remaining notes are on the crystal's structure and ground state.", "The gap in r²SCAN is typically 20 to 30% too narrow, by our tests."], "caution": "The crystal's structure or ground state is in some doubt; see the notes after the results.", "values": {"conductivity_W_per_m_K": 78, "conductivity_by_axis_W_per_m_K": {"a": 86, "b": 86, "c": 62}, "isotopically_pure_conductivity_W_per_m_K": 100, "conductivity_in_100_nm_grains_W_per_m_K": 27, "conductivity_by_axis_within_one_100_nm_grain_W_per_m_K": {"a": 32, "b": 32, "c": 18}, "frequency_below_which_heat_is_carried_in_100_nm_grains_cm-1": {"50%": 140, "90%": 249}, "percent_of_heat_by_the_lowest_three_branches_in_100_nm_grains": 68, "lattice_thermal_diffusivity_mm2_per_s": 39, "isochoric_heat_capacity_MJ_per_m3_K": 2.0, "heat_carriers": {"median_free_path_nm": 210, "median_speed_km_per_s": 3.7, "median_lifetime_ps": 56, "percent_of_heat_capacity_that_carries_half_the_heat": 1.6}, "frequency_below_which_heat_is_carried_cm-1": {"50%": 86, "90%": 206}, "percent_of_heat_by_frequency_cm-1": {"0 to 25": 4, "25 to 50": 21, "50 to 75": 20, "75 to 100": 12, "100 to 125": 13, "125 to 150": 10, "150 to 175": 5, "175 to 200": 4, "200 to 225": 4, "225 to 250": 3, "over 250": 4}, "percent_of_heat_by_branch": {"1": 36, "2": 25, "3": 25, "4": 9, "5": 3, "6": 1, "7 to 12": 1}, "modes_that_carry_the_most_heat": [{"branch": 3, "at": "q = (1/17, 0, 0)", "equivalent_wavevectors": 4, "frequency_cm-1": 40, "speed_km_per_s": 7.1, "lifetime_ps": 440, "percent_of_heat": 3.9}, {"branch": 3, "at": "q = (0, 0, 1/13)", "equivalent_wavevectors": 2, "frequency_cm-1": 34, "speed_km_per_s": 6.5, "lifetime_ps": 950, "percent_of_heat": 3.2}, {"branch": 1, "at": "q = (1/17, 0, 0)", "equivalent_wavevectors": 4, "frequency_cm-1": 20, "speed_km_per_s": 3.6, "lifetime_ps": 1200, "percent_of_heat": 2.7}, {"branch": 3, "at": "q = (1/17, 1/17, 0)", "equivalent_wavevectors": 4, "frequency_cm-1": 51, "speed_km_per_s": 6.4, "lifetime_ps": 450, "percent_of_heat": 2.7}, {"branch": 1, "at": "q = (1/17, 0, 1/13)", "equivalent_wavevectors": 8, "frequency_cm-1": 30, "speed_km_per_s": 3.9, "lifetime_ps": 490, "percent_of_heat": 2.2}, {"branch": 1, "at": "q = (1/17, 1/17, 1/13)", "equivalent_wavevectors": 8, "frequency_cm-1": 36, "speed_km_per_s": 4.0, "lifetime_ps": 510, "percent_of_heat": 2.1}, {"branch": 3, "at": "q = (1/17, 0, 1/13)", "equivalent_wavevectors": 8, "frequency_cm-1": 56, "speed_km_per_s": 7.3, "lifetime_ps": 120, "percent_of_heat": 1.9}, {"branch": 1, "at": "q = (2/17, 1/17, 1/13)", "equivalent_wavevectors": 16, "frequency_cm-1": 55, "speed_km_per_s": 4.2, "lifetime_ps": 220, "percent_of_heat": 1.7}], "heat_capacity_weighted_anharmonic_linewidth_percent_of_frequency": 0.28, "cubic_forces_at_classical_thermal_displacements_percent_of_harmonic": 16, "four_phonon_percent_of_heat_carrying_phonons_scattering": 4, "tunnelling_percent_of_conductivity": 0}, "structure": {"cell": {"a": 3.547, "c": 5.013}, "sites": [["Be", "2g", 0, 0.5, 0.2634], ["Se", "1a", 0, 0, 0], ["S", "1c", 0.5, 0.5, 0.5]], "relaxed_in": "r²SCAN", "starting_structure": "a calculated one, made by putting other elements into a structure from the Materials Project or the Crystallography Open Database and relaxing it with the learned potential PET-OMat"}, "ground_state": {"method": "r²SCAN", "program": "dft", "energy_above_hull_meV_per_atom": 16, "magnetic_order": "none"}, "notes_on_the_results": {"notes": ["The conductivity would be 5% higher without four-phonon scattering, and 3% lower in the relaxation-time approximation.", "Our own correction for the longest sound waves, which phono3py's mesh samples poorly, gives 10% of the conductivity.", "By the fitted force constants, the lowest optical mode at Γ is 194 cm⁻¹, moving the atoms mostly perpendicular to c, with 53% of its kinetic energy on S, 31% on Se and 16% on Be; and the lowest mode of the waves that double the cell, at R, is 108 cm⁻¹, moving the atoms mostly perpendicular to c, with 92% of its kinetic energy on Se.", "A separate calculation of its harmonic spectrum, by frozen waves, found no imaginary mode at its own wavevectors.", "The remaining notes are on the crystal's structure and ground state.", "Another structure of this formula, one from Alexandria in space group I-42d, lies 6 meV per atom below the crystal."]}, "run_times": {"this_property": ["Drawing of randomly displaced supercells: 1 s on 4 vCPUs (AMD EPYC).", "r²SCAN single point, 128 runs: from 6 s (16 atoms, 18 k-points) to 19 s (32 atoms, 16 k-points) on 4 vCPUs (AMD EPYC), summing to 26 min.", "r²SCAN single point, 4 runs (32 atoms): from 9 s (3×3×3 k-mesh) to 13 s (36 k-points) on 16 vCPUs (AMD EPYC), summing to 47 s.", "r²SCAN DFPT permittivity and Born charges with their ground state (4 atoms, 150 k-points, further k-points of its own for the field's response): 16 s on 4 vCPUs (AMD EPYC).", "phono3py and FourPhonon, phonon Boltzmann transport with three-phonon scattering and randomly sampled four-phonon processes, after a fit of force constants to given forces (4 atoms, 3,757 three-phonon q-points): 2.1 min on 16 vCPUs (Intel Xeon).", "Together these used 2.5 vCPU-hours."]}}